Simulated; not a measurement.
{"formula": "Mn2ZnAs2", "space_group": "P-3m1", "property": "relaxed structure and ground state", "method": {"name": "rVV10", "program": "VASP 6.6.1", "in_general": "The crystal is relaxed with density functional theory in VASP, a plane-wave PAW code, using rVV10, a nonlocal van der Waals functional, with spin. DFT starts from a learned potential's guess (PET-MAD or PET-OMat) where that lies near the starting structure, and from the starting structure too where the guess goes far. A few collinear magnetic orders are tried wherever a moment survives, and the relaxation keeps the starting symmetry unless such an order lowers it. All this is at 0 K, for perfectly ordered crystals, without zero-point energy, spin–orbit coupling or a Hubbard U. VASP gives the energies, forces and stresses, and our own optimiser moves the atoms and the cell, with the stress corrected for the finite cutoff.", "caveats": ["This functional's exchange is a GGA's, which makes a magnetic insulator's gap far too narrow, or closes it. In our test rev-vdW-DF2 gave NiCl₂ 1.0 eV, where HSE06 gave 4.2.", "This follows a structure of 1991, with all the Zn in octahedra. The real crystal may have Zn and Mn mixed."]}, "notes": ["This functional's exchange is a GGA's, which makes a magnetic insulator's gap far too narrow, or closes it. In our test rev-vdW-DF2 gave NiCl₂ 1.0 eV, where HSE06 gave 4.2."], "structure": {"cell": {"a": 3.896, "c": 6.951}, "sites": [["Mn", "2d", "1/3", "2/3", 0.4058], ["Zn", "1a", 0, 0, 0], ["As", "2d", "1/3", "2/3", 0.7636]], "relaxed_in": "rVV10", "starting_structure": "a calculated one from the Materials Project", "before_relaxation": {"space_group": "P-3m1", "cell": {"a": 3.958, "c": 6.418}, "sites": [["Mn", "2d", "1/3", "2/3", 0.3775], ["Zn", "1a", 0, 0, 0], ["As", "2d", "1/3", "2/3", 0.7563]]}}, "values": {"volume_Å3_per_atom": 18.28, "density_g_per_cm3": 5.91, "formation_energy_eV_per_atom": 0.085, "band_gap_eV": 0.0, "magnetic_order": "antiferromagnetic", "net_spin_moment_μB_per_formula_unit": 0.0, "largest_atomic_spin_moment_μB": 3.05}, "notes_on_the_results": {"notes": ["Relaxed Mn₂ZnAs₂: space group P-3m1, 5 atoms in the primitive cell, 18.28 Å³ per atom, 5.91 g/cm³", "Neighbours: Mn has 4 As (1 at 2.49 and 3 at 2.54 Å) and 3 Mn at 2.60 Å [MnAs₄ tetrahedron, angles 100 to 118°]. Zn has 6 As at 2.79 Å [ZnAs₆ octahedron]. As has 4 Mn (1 at 2.49 and 3 at 2.54 Å) and 3 Zn at 2.79 Å. The shortest Mn–Zn distance is 3.61 Å and Zn–Zn 3.90 Å.", "Formation energy: 0.085 eV per atom, from antiferromagnetic γ-Mn (space group I4/mmm, not its usual form), hcp Zn (space group P6_3/mmc) and grey As (space group R-3m).", "Magnetism: antiferromagnetic, with no net moment. Spins are opposed in all of the Mn–Mn pairs at 2.60 Å. The spins form alternating (101) layers, 1.6 Å apart. The moments within atomic spheres, whose radii are about 0.4 of each atom's shortest bond and so grow with it, are Mn ±3.05, As ±0.03 μB.", "This is the lowest state found from 26 collinear starts. On one structure close to the final one, rougher runs with fewer k-points give the states these energies in meV per Mn, by the share of Mn–Mn pairs that are opposed: this order (all at 2.60 Å and all at 6.07 Å), −231; all at 2.60 Å and none at 6.07 Å, −222; 2/3 at 2.60 Å and 1/3 at 6.07 Å, −141; 1/3 at 2.60 Å and 1/3 at 6.07 Å, −48; parallel (2.3 μB on Mn), 0. With each relaxed and with the full k-points, this state lies 163 meV per Mn below parallel spins. The list leaves out further states, from +9.4 up.", "Band gap (rVV10): none, so it is a metal. The density of states at the Fermi level, averaged over about 0.1 eV, is 0.48 per eV per atom."]}, "run_times": {"this_calculation": ["The learned potential PET-OMat, first guess at the structure, which DFT may not use (5 atoms): 8 s on 4 vCPUs (AMD EPYC).", "VASP, rVV10 single point, 36 runs: from 28 s (5 atoms, 320 k-points, light settings) to 4.9 min (10 atoms, 256 k-points, spin-polarised, light settings) on 16 vCPUs, summing to 72 min.", "The learned potential PET-OMat, finite-difference Hessian to precondition DFT's relaxation, 5 runs: from 10 s to 13 s (both of those: 5 atoms) on 4 vCPUs (AMD EPYC), summing to 62 s.", "VASP, rVV10 relaxation, 5 runs (spin-polarised): from 4.3 min (5 atoms, 288 k-points, 3 steps) to 14 min (10 atoms, 144 k-points, 6 steps) on 16 vCPUs (AMD EPYC), summing to 37 min.", "VASP, rVV10 single point with band energies (5 atoms, 600 k-points, bands at 161 k-points, spin-polarised): 3.7 min on 16 vCPUs (Intel Xeon).", "Together these used 30 vCPU-hours."]}}